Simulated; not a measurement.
{"formula": "ScIn(AsO4)2", "space_group": "I-4m2", "property": "infrared spectrum", "method": {"name": "r²SCAN, from the harmonic vibrations at Γ and the Born charges", "program": "dft", "known_error": "In our tests of r²SCAN on 200 measured infrared and Raman lines of 41 crystals, half of the frequencies were within 1.6% and nine in ten within 7%, soft ones worst, but no intensity was compared with a measurement."}, "notes": ["By symmetry, the optical modes are 4A1 + 2B1, seen in Raman spectra alone; 7B2 + 9E, seen in both Raman and infrared spectra; and 2A2, seen in neither.", "Only a few kinds of bond are examined in naming a mode's motion, so it may also stretch others.", "The lines are at their harmonic, transverse frequencies. Stability away from Γ wasn't calculated. Intensities are areas, averaged over directions and for a mole of the formula as it's written. A relative one has the largest as 100, and is null where symmetry forbids the line. Brackets give the direction of the field that is absorbed. Only the main shares of the kinetic energy are given.", "The remaining notes are on the crystal's structure and ground state.", "The gap in r²SCAN is typically 20 to 30% too narrow, by our tests."], "structure": {"cell": {"a": 6.783, "c": 6.158}, "sites": [["Sc", "2a", 0, 0, 0], ["In", "2c", 0, 0.5, 0.25], ["As", "2b", 0, 0, 0.5], ["As", "2d", 0, 0.5, 0.75], ["O", "8i", 0.1831, 0, 0.6855], ["O", "8i", 0.3123, 0, 0.0701]], "relaxed_in": "r²SCAN", "starting_structure": "a calculated one from the Alexandria database"}, "values": {"infrared_active_lines": 16, "strongest_line_cm-1": 780, "its_intensity_km_per_mol": 3362, "total_intensity_km_per_mol": 8721, "highest_polar_longitudinal_frequency_cm-1": 938, "lines": [{"frequency_cm-1": 90, "symmetry": "A2", "relative_intensity": null, "raman_active": false, "kinetic_energy": "O 100%", "motion": "turns AsO₄ groups"}, {"frequency_cm-1": 136, "symmetry": "E (⊥ c)", "relative_intensity": 2, "raman_active": true, "kinetic_energy": "As 44%, In 33%, O 17%"}, {"frequency_cm-1": 149, "symmetry": "E (⊥ c)", "relative_intensity": 0, "raman_active": true, "kinetic_energy": "O 89%", "motion": "turns AsO₄ groups"}, {"frequency_cm-1": 156, "symmetry": "B2 (∥ c)", "relative_intensity": 2, "raman_active": true, "kinetic_energy": "In 59%, Sc 18%"}, {"frequency_cm-1": 212, "symmetry": "A2", "relative_intensity": null, "raman_active": false, "kinetic_energy": "O 100%", "motion": "turns AsO₄ groups"}, {"frequency_cm-1": 212, "symmetry": "B1", "relative_intensity": null, "raman_active": true, "kinetic_energy": "O 100%", "motion": "bends AsO₄ groups"}, {"frequency_cm-1": 226, "symmetry": "E (⊥ c)", "relative_intensity": 18, "raman_active": true, "kinetic_energy": "O 29%, As 29%, In 28%"}, {"frequency_cm-1": 264, "symmetry": "B2 (∥ c)", "relative_intensity": 21, "raman_active": true, "kinetic_energy": "As 36%, O 32%, Sc 19%", "motion": "shifts AsO₄ groups"}, {"frequency_cm-1": 278, "symmetry": "E (⊥ c)", "relative_intensity": 23, "raman_active": true, "kinetic_energy": "Sc 61%, O 26%", "motion": "stretches Sc–O"}, {"frequency_cm-1": 281, "symmetry": "B2 (∥ c)", "relative_intensity": 21, "raman_active": true, "kinetic_energy": "Sc 46%, O 30%, As 24%", "motion": "stretches Sc–O"}, {"frequency_cm-1": 305, "symmetry": "E (⊥ c)", "relative_intensity": 9, "raman_active": true, "kinetic_energy": "O 66%, As 31%", "motion": "bends AsO₄ groups"}, {"frequency_cm-1": 334, "symmetry": "E (⊥ c)", "relative_intensity": 8, "raman_active": true, "kinetic_energy": "O 94%", "motion": "turns AsO₄ groups"}, {"frequency_cm-1": 345, "symmetry": "B1", "relative_intensity": null, "raman_active": true, "kinetic_energy": "O 100%", "motion": "bends AsO₄ groups"}, {"frequency_cm-1": 401, "symmetry": "A1", "relative_intensity": null, "raman_active": true, "kinetic_energy": "O 100%", "motion": "bends AsO₄ groups"}, {"frequency_cm-1": 433, "symmetry": "E (⊥ c)", "relative_intensity": 0, "raman_active": true, "kinetic_energy": "O 83%", "motion": "bends AsO₄ groups"}, {"frequency_cm-1": 460, "symmetry": "B2 (∥ c)", "relative_intensity": 14, "raman_active": true, "kinetic_energy": "O 52%, As 40%", "motion": "bends AsO₄ groups"}, {"frequency_cm-1": 489, "symmetry": "A1", "relative_intensity": null, "raman_active": true, "kinetic_energy": "O 100%", "motion": "bends AsO₄ groups"}, {"frequency_cm-1": 526, "symmetry": "B2 (∥ c)", "relative_intensity": 0, "raman_active": true, "kinetic_energy": "O 80%, As 19%", "motion": "bends AsO₄ groups"}, {"frequency_cm-1": 780, "symmetry": "E (⊥ c)", "relative_intensity": 100, "raman_active": true, "kinetic_energy": "O 82%, As 18%", "motion": "stretches As–O antisymmetrically"}, {"frequency_cm-1": 837, "symmetry": "E (⊥ c)", "relative_intensity": 1, "raman_active": true, "kinetic_energy": "O 84%, As 15%", "motion": "stretches As–O antisymmetrically"}, {"frequency_cm-1": 854, "symmetry": "B2 (∥ c)", "relative_intensity": 36, "raman_active": true, "kinetic_energy": "O 82%, As 18%", "motion": "stretches As–O antisymmetrically"}, {"frequency_cm-1": 878, "symmetry": "A1", "relative_intensity": null, "raman_active": true, "kinetic_energy": "O 100%", "motion": "stretches As–O symmetrically"}, {"frequency_cm-1": 888, "symmetry": "B2 (∥ c)", "relative_intensity": 3, "raman_active": true, "kinetic_energy": "O 85%", "motion": "stretches As–O antisymmetrically"}, {"frequency_cm-1": 900, "symmetry": "A1", "relative_intensity": null, "raman_active": true, "kinetic_energy": "O 100%", "motion": "stretches As–O symmetrically"}]}, "ground_state": {"method": "r²SCAN", "program": "dft", "energy_above_hull_meV_per_atom": 15, "magnetic_order": "none"}, "notes_on_the_results": {"notes": ["The Born charges, as means over directions and each element's atoms, are 4.13 for Sc, 3.85 for In, 3.68 for As and −1.92 for O. A line's dipole needn't follow from the mean Born charges, since their principal values run from −3.05 to −1.07 for O."]}, "run_times": {"this_property": ["r²SCAN DFPT Γ-point phonons, permittivity and Born charges with their ground state (12 atoms, 4×4×4 k-mesh, further k-points of its own for the field's response): 43 s on 16 vCPUs (Intel Xeon)."]}}